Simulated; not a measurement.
{"fragment": "TiF3", "formula": "TiF3", "face": "Ti₅Si₃(0001)", "about": "Part of a network of reactions for the thermal atomic layer deposition of Ti5Si3 on itself. The slab was cut from the crystal at rev-vdW-DF2's lattice (a = 7.444, c = 5.105 Å), and is 7.7 Å thick, with its lowest 53% of atoms held and Si and Ti outermost. In rev-vdW-DF2 it had the lowest surface energy of 13 endings of 3 low-index faces that aren't polar, each in its smallest cell, at chemical potentials midway between those of the film's equilibria with its two neighbouring solids. It's a magnet in rev-vdW-DF2, with up to 0.3 μB on an atom, and the learned potentials that proposed its structures take no spin. In rev-vdW-DF2's tests of this slab with Cl, CO and an adatom, a finer k-mesh than the energies' moved an energy of adsorption by up to 0.005 eV (0.2%), and more held layers by 0.08 eV (3.8%), where the percentages are of those energies' mean size. The moments lie in the slab's held underside, and the calculated crystal has none. They vary by a few μB a cell with the method and the k-mesh, at little cost in energy. r²SCAN+rVV10 would make the clean slab a stronger magnet, and 10 meV an atom lower than without spin, but that state isn't used.", "method": "Plane-wave PAW DFT. rev-vdW-DF2 made the structures and vibrations, from starts that learned potentials proposed, and r²SCAN+rVV10, optB88-vdW and RPBE are single points on those structures. optB88-vdW is close kin to rev-vdW-DF2, so their agreement shows little, and RPBE has no dispersion, so it binds large fragments too weakly. A star marks what is adsorbed. Each fragment is alone in its cell on a clean face, where a film that grows is crowded and rough. Energies are electronic, with no zero-point energy unless they say so. The slab is Ti54Si36, with its lowest 48 atoms held, in a cell of 1.44 nm² by 22.5 Å, with a dipole correction. Its k-mesh is 2×2 shifted for structures and 3×3 shifted for energies, which are extrapolated from a Gaussian smearing of 0.2 eV. Each energy had a search for lower electronic states. rev-vdW-DF2's also tested for a magnet, and the other methods have spin only where it found one. Free molecules and solids were relaxed in rev-vdW-DF2 too, in cells and meshes of their own, and each method has one cutoff for them and the slab. Atoms count as bonded within 1.22 times the sum of their covalent radii plus 0.1 Å, and hollows of different stacking aren't told apart. Wavenumbers are with the slab held still, so by the reduced mass the stretch of a bond to one of its atoms is too low, by up to about half where that atom is much the lighter.", "search": "The learned potential PET-MAD relaxed 112 starts, which were made by docking it at random sites. It then tried 64 changes to the lowest. Another learned potential relaxed 144 more starts. DFT relaxed 2 of the proposed structures.", "known_errors": ["Against 9 binding energies of H, O and small molecules on Ru, Rh and Ir, derived from measurements, the mean absolute error was 0.33 eV (29% of the mean size) in rev-vdW-DF2, 0.49 (43%) in r²SCAN+rVV10, 0.33 (29%) in optB88-vdW and 0.29 (25%) in RPBE. In rev-vdW-DF2, all of them were too strong. RPBE's error is mostly that of NH₃ and two alkanes, which it binds too weakly or not at all. In rev-vdW-DF2, 7 differences between them of over 0.2 eV (0.61 on average) were 25% off, and 100% had the right sign. So rev-vdW-DF2 missed our pass mark (0.2 eV and 25%, with differences under 50% off and 85% right in sign). Trends between faces are barely tested. No measured case had a halogen, a precursor or a large ligand, or was on Mo or a compound.", "In all 26 whole reactions that were checked against tabulated enthalpies (of metal halides, carbonyls and RuO₄), all four methods put the way from the gaseous precursor to the film too far uphill, by a mean 1.6 to 1.9 eV a molecule (47% to 57% of the mean size). Their spread doesn't show this error, and how it's shared among the steps is unknown.", "A random 75 early fragments were searched again, about three times as hard and from another seed. In rev-vdW-DF2 that found a state over 0.1 eV lower (3% of a mean formation energy) in 6 of them, by at most 0.8 eV. The larger ones among them had had about 50 to 65 starts on PET-MAD, where later ones have 112."], "first_starts_that_became_something_else_on_PET-MAD": {"TiF2* + F*": 5}, "adsorption_energy_eV": {"reaction": "TiF3(g) → TiF3*", "unpaired_electrons_in_the_gas": 1, "rev-vdW-DF2": -3.58, "r²SCAN+rVV10": -3.78, "optB88-vdW": -3.55, "RPBE": -2.45, "range": "1.33 eV, 40% of their mean size (0.23 eV without RPBE)", "signs": "agree"}, "formation_energy_eV": {"reaction": "Ti(solid) + 3 HF(g) → TiF3* + 1.5 H2(g)", "rev-vdW-DF2": -6.78, "r²SCAN+rVV10": -7.26, "optB88-vdW": -7.01, "RPBE": -5.81, "range": "1.45 eV, 22% of their mean size (0.48 eV without RPBE)", "signs": "agree"}, "desorption": {"about": "Whole, by detailed balance with an ideal gas, assuming that every collision sticks with no barrier, on 15 sites a nm². It may react sooner. The adsorbate's atoms vibrate harmonically on a rigid slab, with imaginary modes and those under 50 cm⁻¹ raised to that, which understates the entropy of what is loosely bound.", "°C": [200, 300, 400], "rev-vdW-DF2_zero_point_change_on_adsorbing_eV": 0.03, "free_energy_of_adsorption_at_10_Pa_eV": {"rev-vdW-DF2": [-2.16, -1.88, -1.6], "r²SCAN+rVV10": [-2.37, -2.09, -1.81], "optB88-vdW": [-2.14, -1.85, -1.57], "RPBE": [-1.03, -0.75, -0.47]}, "log10_rate_constant_per_s": {"rev-vdW-DF2": [-19.1, -12.7, -8.2], "r²SCAN+rVV10": [-21.4, -14.5, -9.7], "optB88-vdW": [-18.8, -12.4, -8.0], "RPBE": [-7.1, -2.7, 0.3], "range": [14.3, 11.8, 10.0], "range_without_RPBE": [2.6, 2.1, 1.7]}}, "in_rev-vdW-DF2": {"bonded": "Ti to 3 Si and 4 Ti; F to 1 Ti (×3)", "bonds_to_the_slab_Å": {"Ti1–Ti(s)": [2.59, 3.04, 3.04, 3.04], "Ti1–Si(s)": [2.84, 2.85, 2.85], "F2–Ti(s)": [2.05], "F3–Ti(s)": [2.05], "F4–Ti(s)": [2.05]}, "own_bonds_Å": {"Ti1–F2": 1.97, "Ti1–F3": 1.97, "Ti1–F4": 1.97}, "bader_charge_e": -0.67, "bader_charges_e": {"Ti1": 1.53, "F2": -0.73, "F3": -0.73, "F4": -0.73}, "work_function_eV": {"clean": 4.54, "with_it": 4.56}, "d_band_centre_of_the_bonded_atoms_when_clean_eV": 1.02, "moment_of_the_cell_μB": {"clean": 2.07, "with_it": 1.76}, "largest_move_of_a_slab_atom_Å": 0.31, "wavenumbers_cm-1": "133 133 147 147 150 204 285 285 286 412 440 441", "poses_and_their_eV_above_it_on_the_structures_mesh": [["Ti to 3 Si and 4 Ti; F to 1 Ti (×3)", 0.0], ["Ti to 3 Ti; F to 1 Ti (×3)", 0.24]], "structure_Å": "Ti1 0.00 0.00 1.38; F2 -1.52 1.12 1.94; F3 1.73 0.75 1.94; F4 -0.22 -1.87 1.94; Ti(s) 0.00 0.00 -1.21; Ti(s) -2.12 1.75 0.09; Ti(s) 2.57 0.96 0.09; Ti(s) -0.45 -2.71 0.09; Si(s) -2.19 -0.88 -0.22; Si(s) 0.33 2.33 -0.22; Si(s) 1.85 -1.45 -0.22"}, "doubts": ["Some of these results are doubtful; see the notes after them."], "notes_on_the_results": {"doubts": ["It has no spin in r²SCAN+rVV10, which would make the slab a stronger magnet. Its energy includes rev-vdW-DF2's change with spin less the clean slab's, of -0.01 eV.", "It had the program's warning on its electronic state: unconfirmed state."]}, "run_times": ["a search for a fragment's poses with the learned potential PET-MAD (94 atoms): 725 s on 16 vCPUs (Intel Xeon).", "relaxations with a learned potential, and not DFT (94 atoms): 24 s on one shared H100.", "rev-vdW-DF2 relaxation of a slab, 3 runs (90 to 94 atoms): 360 to 1,046 s each on 16 vCPUs (AMD EPYC, Intel Xeon).", "rev-vdW-DF2 single point on a slab, with a search for lower electronic states, 5 runs (90 to 94 atoms): 58 to 5,582 s each on 16 vCPUs (AMD EPYC, Intel Xeon).", "r²SCAN+rVV10 single point on a slab, with a search for lower electronic states, 2 runs (90 to 94 atoms): 172 to 187 s each on 16 vCPUs (AMD EPYC).", "optB88-vdW single point on a slab, with a search for lower electronic states, 2 runs (90 to 94 atoms): 1,458 to 1,603 s each on 16 vCPUs (AMD EPYC, Intel Xeon).", "RPBE single point on a slab, with a search for lower electronic states, 2 runs (90 to 94 atoms): 799 to 877 s each on 16 vCPUs (AMD EPYC).", "rev-vdW-DF2 force constants of an adsorbate by finite differences in the DFT code (94 atoms): 2,620 s on 16 vCPUs (Intel Xeon)."]}